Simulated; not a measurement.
{"formula": "Tl2InSnBr5", "space_group": "Cmc2_1", "property": "relaxed structure and formation energy", "method": {"name": "r²SCAN+rVV10", "program": "our DFT code"}, "notes": ["A learned potential took the relaxation's first steps, and DFT finished it. No distortion of lower symmetry was looked for, except any that an order of spins or orbitals brings, so the crystal may be unstable against one.", "The values with spin–orbit coupling rest on a further run, with no atom moved. All the others leave it out. In our tests on six compounds, our DFT code and VASP differed by 0.01 eV per atom on average in the coupling's effect on the formation energy.", "The hull is built from a list of measured and predicted phases of these elements, in the same method. Most of those were relaxed by a learned potential and then loosely by DFT, which in a few left the potential's cell as it was.", "Without spin–orbit coupling, which lowers free atoms of Tl, Pb, Bi and Po, the cohesive energy is too high.", "A label such as Tl1 counts that element's sites, in the structure's order.", "The formation energy is relative to hcp Tl, fcc In, grey Sn and solid Br₂.", "Our list of phases has no other structure of this formula, so none was compared.", "Without spin–orbit coupling, the gap in r²SCAN+rVV10 of a halide of Tl or Pb is typically about 10% too narrow.", "With spin–orbit coupling a gap in r²SCAN+rVV10 is usually too narrow, so it needn't be nearer the real one than the gap without."], "caution": "Some of these results are doubtful; see the notes after them.", "structure": {"cell": {"a": 4.231, "b": 19.301, "c": 15.565}, "sites": [["Tl", "4a", 0, 0.0735, 0], ["Tl", "4a", 0, 0.1341, 0.3465], ["In", "4a", 0, 0.4478, 0.1984], ["Sn", "4a", 0, 0.2417, 0.5964], ["Br", "4a", 0, 0.095, 0.5576], ["Br", "4a", 0, 0.247, -0.0434], ["Br", "4a", 0, 0.2826, 0.2263], ["Br", "4a", 0, 0.3903, 0.6627], ["Br", "4a", 0, 0.4931, 0.885]], "relaxed_in": "r²SCAN+rVV10", "before_relaxation": {"source": "a calculated one from the Alexandria database", "space_group": "Cmc2_1", "cell": {"a": 4.459, "b": 19.086, "c": 17.105}, "sites": [["Tl", "4a", 0, 0.0542, 0], ["Tl", "4a", 0, 0.1516, 0.4043], ["In", "4a", 0, 0.4419, 0.2194], ["Sn", "4a", 0, 0.2587, 0.6257], ["Br", "4a", 0, 0.0974, 0.5952], ["Br", "4a", 0, 0.2352, 0.0017], ["Br", "4a", 0, 0.2592, 0.242], ["Br", "4a", 0, 0.4096, 0.641], ["Br", "4a", 0, 0.4702, 0.8893]]}}, "values": {"formation_energy_eV_per_atom": -0.8, "energy_above_hull_meV_per_atom": 90, "cohesive_energy_eV_per_atom": 2.83, "band_gap_eV": 2.07, "gap_is_direct": false, "least_direct_gap_eV": 2.11, "density_g_per_cm3": 5.44, "volume_Å3_per_atom": 35.31, "magnetic_order": "none", "formation_energy_with_spin_orbit_eV_per_atom": -0.756, "band_gap_with_spin_orbit_eV": 1.84, "least_direct_gap_with_spin_orbit_eV": 1.87, "dimensions_of_bonding": 3, "is_polar": true, "nearest_neighbours_Å": {"Sn–Br": 2.89, "In–Br": 3.12, "Tl–Br": 3.18}, "neighbours": {"Tl1": "6 Br (2 at 3.18, 3 at 3.37 and 1 at 3.42 Å) [TlBr₆ octahedron, angles 71 to 112°]", "Tl2": "8 Br at 3.30 to 3.59 Å", "In": "5 Br at 3.12 to 3.22 Å", "Sn": "6 Br at 2.89 to 3.05 Å [SnBr₆ octahedron, angles 85 to 100°]", "Br1": "1 Sn at 2.89 Å, 2 In at 3.16 Å and 2 Tl at 3.37 Å", "Br2": "2 Sn at 3.04 Å (88° apart) and 3 Tl (1 at 3.42 and 2 at 3.56 Å)", "Br3": "2 Sn at 2.96 Å, 1 In at 3.22 Å and 1 Tl at 3.42 Å", "Br4": "1 Sn at 3.05 Å, 1 In at 3.17 Å and 4 Tl (2 at 3.37 and 2 at 3.59 Å)", "Br5": "1 In at 3.12 Å and 4 Tl (2 at 3.18 and 2 at 3.30 Å)"}, "lowest_mixture_of_other_formulas": [{"formula": "Tl3InBr6", "space_group": "P4_2/m", "share_of_atoms": 0.476, "formation_energy_eV_per_atom": -0.996, "structure_is_by_analogy": true}, {"formula": "TlInBr3", "space_group": "P-3", "share_of_atoms": 0.318, "formation_energy_eV_per_atom": -0.956, "structure_is_by_analogy": true}, {"formula": "TlSn2Br5", "space_group": "I4/mcm", "share_of_atoms": 0.127, "formation_energy_eV_per_atom": -0.884, "structure_is_from": "the Materials Project"}, {"formula": "Sn", "share_of_atoms": 0.079}], "energy_above_that_mixture_meV_per_atom": 90}, "notes_on_the_results": {"notes": ["The crystal's relaxation moved far from the starting structure.", "Through its 6 Br, Tl1 shares a face with 1 Tl, edges with 3 Tl, 2 In and 2 Sn, and corners with 6 Tl (Tl–Br–Tl 137 to 174°), 2 In and 1 Sn. Through its 8 Br, Tl2 shares faces with 3 Tl and 1 Sn, edges with 1 Tl, 2 In and 2 Sn, and corners with 6 Tl, 3 In and 2 Sn. Through its 5 Br, In shares edges with 4 Tl and 2 Sn, and corners with 5 Tl, 2 In (In–Br–In 84°) and 1 Sn. Through its 6 Br, Sn shares a face with 1 Tl, edges with 4 Tl, 2 In and 2 Sn, and corners with 3 Tl and 1 In.", "No moments survive from a start with parallel spins.", "The band gap is indirect, from a point near k = (0.4, 0, 0) to the zone-boundary point k = (0, 1, 0). The least direct gap lies at a point near k = (0.49, 0, 0). Here k is in the reciprocal axes of the conventional cell."], "on_the_method": {"known_error": "On compounds with a large volume per atom in our tests, it missed measured formation enthalpies by 0.06 eV per atom and volumes by 1.7% on average. Its competing phases and elements may have used any of our builds. Put on one zero, their energies agreed within 0.13 meV per atom in nine of ten, but about one magnetic run in fifty ended in another state."}}, "run_times": {"relaxation_and_ground_state": ["The learned potential PET-MAD, first guess at the structure, which DFT may not use (18 atoms): 13 s on 4 vCPUs (AMD EPYC).", "Our DFT code, r²SCAN+rVV10 single point (18 atoms, 20 k-points, spin-polarised): 24 s on 16 vCPUs (Intel Xeon).", "Our DFT code, r²SCAN+rVV10 single point (18 atoms, 10 k-points): 14 s on 4 vCPUs (Intel Xeon).", "Our DFT code, r²SCAN+rVV10 relaxation, 3 runs (18 atoms): from 12 s (20 k-points, 2 steps) to 74 s (20 k-points, 13 steps) on 16 vCPUs (Intel Xeon), summing to 99 s.", "Our DFT code, r²SCAN+rVV10 single point with band energies, 3 runs (18 atoms, 20 k-points): from 9 s (bands at 28 k-points) to 25 s (bands at 29 k-points) on 16 vCPUs, summing to 50 s.", "Our DFT code, r²SCAN+rVV10+SOC single point with band energies, 2 runs (18 atoms, 10 k-points): 35 s (bands at 11 k-points) and 40 s (with a search for the band edges over many further k-points) on 16 vCPUs (Intel Xeon).", "Together these used 68 vCPU-minutes."]}}